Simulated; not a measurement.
{"formula": "CaLa6Mg2", "space_group": "C2/m", "property": "electric field gradients and quadrupole couplings", "method": {"name": "r²SCAN", "program": "dft", "known_error": "These runs use the DFT code's usual PAW data, as the ground state did."}, "notes": ["The gradients are for atoms at rest. Vzz is the tensor's principal value of largest size. A coupling is the size of eQVzz/h, for the isotope's tabulated quadrupole moment Q (Stone, IAEA, INDC(NDS)-0833, 2021). A site's number counts its element's sites in the structure's order.", "The gradients are those of the magnetic state, whose order, uneven filling of the orbitals or slight distortion can give a site a gradient or an asymmetry that the structure's symmetry forbids. Where it makes a site's atoms differ, the largest is given. An NQR line leaves out the hyperfine field of that order, which would split it."], "caution": "Some of these results are doubtful; see the notes after them.", "values": {"sites": {"Ca": {"Vzz_1e21_V_per_m2": 1.08, "asymmetry": 0.47, "isotope": "43Ca", "quadrupole_coupling_size_MHz": 1.06, "highest_NQR_line_MHz": 0.222}, "La1": {"Vzz_1e21_V_per_m2": 8.17, "asymmetry": 0.07, "Vzz_axis": "at 76° to its shortest bond (to Mg)", "isotope": "139La", "quadrupole_coupling_size_MHz": 40.7, "highest_NQR_line_MHz": 8.72}, "La2": {"Vzz_1e21_V_per_m2": 6.68, "asymmetry": 0.39, "Vzz_axis": "at 84° to its shortest bond (to Mg)", "isotope": "139La", "quadrupole_coupling_size_MHz": 33.3, "highest_NQR_line_MHz": 7.02}, "La3": {"Vzz_1e21_V_per_m2": 9.54, "asymmetry": 0.51, "Vzz_axis": "at 84° to its shortest bond (to Mg)", "isotope": "139La", "quadrupole_coupling_size_MHz": 47.5, "highest_NQR_line_MHz": 9.9}, "Mg": {"Vzz_1e21_V_per_m2": -0.16, "asymmetry": 0.53, "isotope": "25Mg", "quadrupole_coupling_size_MHz": 0.786, "highest_NQR_line_MHz": 0.225}}}, "structure": {"cell": {"a": 13.523, "b": 3.943, "c": 12.689, "beta": 108.97}, "sites": [["Ca", "2a", 0, 0, 0], ["La", "4i", 0.0191, 0, 0.3392], ["La", "4i", 0.3097, 0, 0.4114], ["La", "4i", 0.3136, 0, 0.1256], ["Mg", "4i", 0.3555, 0, 0.7955]], "relaxed_in": "r²SCAN", "starting_structure": "a calculated one from the Alexandria database"}, "ground_state": {"method": "r²SCAN", "program": "dft", "energy_above_hull_meV_per_atom": null, "magnetic_order": "ferrimagnetic"}, "notes_on_the_results": {"notes": ["At Ca and Mg, a coarser mesh of k-points may change the gradient by up to a quarter, or by 0.04 × 10²¹ V/m² where it is small.", "The remaining notes are on the crystal's structure and ground state.", "DFT often gives a metal weak moments that the real one lacks, so this one's may not be real.", "We don't give the energy above the hull, which is in doubt."]}, "run_times": {"this_property": ["r²SCAN single point with electric field gradients (9 atoms, 1,458 k-points, spin-polarised): 18 min on 16 vCPUs (Intel Xeon).", "r²SCAN single point with electric field gradients on a coarser k-mesh as a check (9 atoms, 735 k-points, spin-polarised): 5.3 min on 16 vCPUs (Intel Xeon).", "Together these used 6.1 vCPU-hours."]}}